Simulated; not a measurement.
{"formula": "Sr2PtGa", "space_group": "R3m", "property": "Bader charges", "method": {"name": "r²SCAN+rVV10, with Bader's analysis of the density", "program": "our DFT code", "known_error": "In our tests on over 100 crystals, our DFT code's and VASP's mean charges of an element differed by 0.01 e in the median, and by about 0.3 e at most, in perchlorates, where our DFT code's match a calculation with all the electrons."}, "notes": ["Sites are numbered by element in the order of the structure's list, and are given only where an element's atoms differ by 0.05 e or more.", "A Bader charge is not an oxidation state: in a salt it's usually smaller, and in an alloy it also counts how the atoms share the space.", "Our own script averages the atoms' charges, and gives any maximum of the density on a bond between two like atoms of a non-metal or metalloid to those atoms.", "Electrons between the atoms, as in an electride, count as an atom's unless the density has a maximum there.", "The values leave out spin–orbit coupling."], "values": {"mean_charges_e": {"Sr": 0.99, "Pt": -1.8, "Ga": -0.18}, "charges_of_unlike_sites_e": {"Sr1": 0.94, "Sr2": 1.04}, "mean_basin_volumes_Å3": {"Sr": 36.0, "Pt": 36.6, "Ga": 24.5}}, "structure": {"cell": {"a": 4.386, "c": 23.987}, "sites": [["Sr", "3a", 0, 0, 0], ["Sr", "3a", 0, 0, 0.1687], ["Pt", "3a", 0, 0, 0.4176], ["Ga", "3a", 0, 0, 0.751]], "relaxed_in": "r²SCAN+rVV10", "starting_structure": "a calculated one from the Alexandria database"}, "ground_state": {"method": "r²SCAN+rVV10", "program": "our DFT code", "energy_above_hull_meV_per_atom": 22, "magnetic_order": "none"}, "run_times": {"this_property": ["Our DFT code, r²SCAN+rVV10 single point with Bader charges (4 atoms, 1,728 k-points): 31 s on 4 vCPUs (AMD EPYC)."]}}